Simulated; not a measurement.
{"material": "amorphous B₁O₀.₃₃N₀.₇₈ on GaN", "family": "amorphous insulators on GaN and silicon carbide", "design": {"channel": "GaN", "host": "B", "guest": null, "share": 0.1, "nitrogen": 0.7}, "what": "one periodic stack of amorphous B₁O₀.₃₃N₀.₇₈ and GaN(0001), with two interfaces", "formula": "Ga120B75H18N183O27", "method": "Quenched from the melt with the learned potential PET-MAD, and partly relaxed in r²SCAN with the channel's inner planes held. The barriers use this stack's line-up, HSE06 edges for the channel, and dielectric-dependent PBE0 edges for the vibrating glass. The channel is two mirrored halves, whose backs are capped with hydrogen and face each other across a gap.", "check_against_measurements": {"summary": "Barriers for holes were compared with 18 photoemission values from three groups, mostly of simple oxides on GaN. A change of insulator within one group's values was 0.63 eV off, against 1.03 eV for predicting no change, but among the metal oxides alone it was hardly better than predicting no change. Barriers for electrons failed the same check (1.6 eV off, no better than no change), and oxynitrides, the interface's own dipole and the other properties are unchecked.", "properties": {"barrier for holes": {"bar": "missed, with an error in a change of 0.63 eV, where 0.5 was allowed and predicting no change gives 1.03", "least_change_taken_as_resolved": "0.65 eV"}}, "failed": {"barrier for electrons": "an error in a change of 1.63 eV, against a bar of 0.50 and 1.60 for predicting no change"}}, "known_limit": "Against 12 measured cases on GaN and SiC, ten of this method's conduction edges were within about 0.8 eV, as often high as low. MgO's was about 3 eV too low, and that of an oxide of Al and Ti 1.5 eV too high. So a change in the barrier for electrons between insulators was no better than predicting none.", "caveats": ["By our own rule, a cell is partly crystallised if its cations' strongest Bragg peak is over half a perfect crystal's. Glassy ones have 0.15 to 0.4 of it, and some lie between.", "The hybrid's gaps of these glasses can miss those of real films by about 2 eV either way. Silica's is 9.9 eV against a measured 8.9 (Afanas'ev and Stesmans, 2000), and MgO's barriers on GaN are 2.3 eV for holes and 0.1 for electrons, against a measured 1.2 and 2.8 (Supardan and colleagues, 2019)."], "quench_ps": 13.8, "partly_crystallised": false, "strongest_bragg_peak_of_the_cations": 0.216, "barriers_ev": {"electrons": null, "holes": null}, "r2scan_gap_at_one_k_point_ev": 0.03, "largest_force_left_ev_angstrom": 0.072, "structure_from_learned_potential": {"lattice_angstrom": [[9.567, 5.524, 0.0], [-9.567, 5.524, 0.0], [0.0, 0.0, 47.092]], "sites_fractional": [["Ga", 0.9959, 0.4925, 0.5953], ["Ga", 0.1627, 0.8292, 0.5889], ["Ga", 0.002, 0.9913, 0.5969], ["Ga", 0.1756, 0.3323, 0.596], ["Ga", 0.3351, 0.6653, 0.5957], ["Ga", 0.327, 0.1559, 0.5939], ["Ga", 0.5046, 0.5069, 0.5943], ["Ga", 0.675, 0.8419, 0.5961], ["Ga", 0.4987, 0.9936, 0.595], ["Ga", 0.6654, 0.3372, 0.5954], ["Ga", 0.8458, 0.6596, 0.5981], ["Ga", 0.8383, 0.163, 0.5954], ["N", 0.1647, 0.6614, 0.5831], ["N", 0.3347, 0.9947, 0.5806], ["N", 0.1641, 0.1606, 0.5824], ["N", 0.3353, 0.5014, 0.5812], ["N", 0.5032, 0.832, 0.5818], ["N", 0.4918, 0.3296, 0.5824], ["N", 0.6774, 0.6704, 0.5852], ["N", 0.8427, 0.0018, 0.5816], ["N", 0.6679, 0.1655, 0.5844], ["N", 0.834, 0.495, 0.581], ["N", 0.9975, 0.8283, 0.5802], ["N", 0.0065, 0.3314, 0.5831], ["Ga", 0.1665, 0.6645, 0.54], ["Ga", 0.3347, 0.0006, 0.539], ["Ga", 0.1655, 0.1655, 0.5406], ["Ga", 0.3332, 0.4999, 0.5401], ["Ga", 0.5007, 0.8331, 0.5403], ["Ga", 0.4988, 0.333, 0.5404], ["Ga", 0.669, 0.6679, 0.5414], ["Ga", 0.835, 0.0004, 0.5404], ["Ga", 0.6673, 0.1669, 0.541], ["Ga", 0.8335, 0.5002, 0.5401], ["Ga", 0.9979, 0.833, 0.5393], ["Ga", 0.0012, 0.3329, 0.5407], ["N", 0.0, 0.5, 0.5271], ["N", 0.1667, 0.8333, 0.5271], ["N", 0.0, 0.0, 0.5271], ["N", 0.1667, 0.3333, 0.5271], ["N", 0.3333, 0.6667, 0.5271], ["N", 0.3333, 0.1667, 0.5271], ["N", 0.5, 0.5, 0.5271], ["N", 0.6667, 0.8333, 0.5271], ["N", 0.5, 0.0, 0.5271], ["N", 0.6667, 0.3333, 0.5271], ["N", 0.8333, 0.6667, 0.5271], ["N", 0.8333, 0.1667, 0.5271], ["Ga", 0.0, 0.5, 0.4855], ["Ga", 0.1667, 0.8333, 0.4855], ["Ga", 0.0, 0.0, 0.4855], ["Ga", 0.1667, 0.3333, 0.4855], ["Ga", 0.3333, 0.6667, 0.4855], ["Ga", 0.3333, 0.1667, 0.4855], ["Ga", 0.5, 0.5, 0.4855], ["Ga", 0.6667, 0.8333, 0.4855], ["Ga", 0.5, 0.0, 0.4855], ["Ga", 0.6667, 0.3333, 0.4855], ["Ga", 0.8333, 0.6667, 0.4855], ["Ga", 0.8333, 0.1667, 0.4855], ["N", 0.1667, 0.6667, 0.4719], ["N", 0.3333, 1.0, 0.4719], ["N", 0.1667, 0.1667, 0.4719], ["N", 0.3333, 0.5, 0.4719], ["N", 0.5, 0.8333, 0.4719], ["N", 0.5, 0.3333, 0.4719], ["N", 0.6667, 0.6667, 0.4719], ["N", 0.8333, 1.0, 0.4719], ["N", 0.6667, 0.1667, 0.4719], ["N", 0.8333, 0.5, 0.4719], ["N", 0.0, 0.8333, 0.4719], ["N", 1.0, 0.3333, 0.4719], ["Ga", 0.1667, 0.6667, 0.4304], ["Ga", 0.3333, 1.0, 0.4304], ["Ga", 0.1667, 0.1667, 0.4304], ["Ga", 0.3333, 0.5, 0.4304], ["Ga", 0.5, 0.8333, 0.4304], ["Ga", 0.5, 0.3333, 0.4304], ["Ga", 0.6667, 0.6667, 0.4304], ["Ga", 0.8333, 1.0, 0.4304], ["Ga", 0.6667, 0.1667, 0.4304], ["Ga", 0.8333, 0.5, 0.4304], ["Ga", 0.0, 0.8333, 0.4304], ["Ga", 1.0, 0.3333, 0.4304], ["N", 0.0, 0.5, 0.4168], ["N", 0.1667, 0.8333, 0.4168], ["N", 0.0, 0.0, 0.4168], ["N", 0.1667, 0.3333, 0.4168], ["N", 0.3333, 0.6667, 0.4168], ["N", 0.3333, 0.1667, 0.4168], ["N", 0.5, 0.5, 0.4168], ["N", 0.6667, 0.8333, 0.4168], ["N", 0.5, 0.0, 0.4168], ["N", 0.6667, 0.3333, 0.4168], ["N", 0.8333, 0.6667, 0.4168], ["N", 0.8333, 0.1667, 0.4168], ["Ga", 0.0, 0.5, 0.3752], ["Ga", 0.1667, 0.8333, 0.3752], ["Ga", 0.0, 0.0, 0.3752], ["Ga", 0.1667, 0.3333, 0.3752], ["Ga", 0.3333, 0.6667, 0.3752], ["Ga", 0.3333, 0.1667, 0.3752], ["Ga", 0.5, 0.5, 0.3752], ["Ga", 0.6667, 0.8333, 0.3752], ["Ga", 0.5, 0.0, 0.3752], ["Ga", 0.6667, 0.3333, 0.3752], ["Ga", 0.8333, 0.6667, 0.3752], ["Ga", 0.8333, 0.1667, 0.3752], ["N", 0.1667, 0.6667, 0.3616], ["N", 0.3333, 1.0, 0.3616], ["N", 0.1667, 0.1667, 0.3616], ["N", 0.3333, 0.5, 0.3616], ["N", 0.5, 0.8333, 0.3616], ["N", 0.5, 0.3333, 0.3616], ["N", 0.6667, 0.6667, 0.3616], ["N", 0.8333, 1.0, 0.3616], ["N", 0.6667, 0.1667, 0.3616], ["N", 0.8333, 0.5, 0.3616], ["N", 0.0, 0.8333, 0.3616], ["N", 1.0, 0.3333, 0.3616], ["H", 0.3333, 1.0, 0.3399], ["H", 0.1667, 0.1667, 0.3399], ["H", 0.3333, 0.5, 0.3399], ["H", 0.5, 0.8333, 0.3399], ["H", 0.6667, 0.6667, 0.3399], ["H", 0.6667, 0.1667, 0.3399], ["H", 0.8333, 0.5, 0.3399], ["H", 0.0, 0.8333, 0.3399], ["H", 1.0, 0.3333, 0.3399], ["Ga", 0.0003, 0.5037, 0.0005], ["Ga", 0.1604, 0.8408, 0.0008], ["Ga", 0.0125, 0.996, 0.9991], ["Ga", 0.163, 0.34, 1.0], ["Ga", 0.3325, 0.6693, 0.0055], ["Ga", 0.3159, 0.1495, 0.0017], ["Ga", 0.4885, 0.4919, 1.0], ["Ga", 0.669, 0.8305, 0.0075], ["Ga", 0.4998, 0.9957, 0.0028], ["Ga", 0.6567, 0.3277, 0.9991], ["Ga", 0.8248, 0.6535, 0.0003], ["Ga", 0.8259, 0.1609, 0.9971], ["N", 0.1647, 0.6739, 0.0149], ["N", 0.3347, 0.9956, 0.0151], ["N", 0.1625, 0.1723, 0.0136], ["N", 0.3307, 0.5008, 0.0155], ["N", 0.5042, 0.8328, 0.0163], ["N", 0.4886, 0.3224, 0.013], ["N", 0.6595, 0.6578, 0.0129], ["N", 0.8399, 0.9986, 0.011], ["N", 0.6643, 0.1656, 0.0129], ["N", 0.8266, 0.4896, 0.0136], ["N", 0.9858, 0.8209, 0.0146], ["N", 0.9912, 0.3285, 0.0124], ["Ga", 0.1652, 0.6677, 0.0561], ["Ga", 0.3334, 0.9993, 0.0564], ["Ga", 0.1664, 0.1683, 0.0555], ["Ga", 0.3331, 0.4991, 0.0563], ["Ga", 0.4995, 0.8335, 0.0576], ["Ga", 0.499, 0.3315, 0.0551], ["Ga", 0.666, 0.6636, 0.056], ["Ga", 0.8369, 0.0027, 0.0553], ["Ga", 0.6674, 0.1678, 0.055], ["Ga", 0.8328, 0.4982, 0.0553], ["Ga", 0.998, 0.8314, 0.0557], ["Ga", 0.999, 0.3327, 0.0545], ["N", 0.0, 0.5, 0.0687], ["N", 0.1667, 0.8333, 0.0687], ["N", 0.0, 0.0, 0.0687], ["N", 0.1667, 0.3333, 0.0687], ["N", 0.3333, 0.6667, 0.0687], ["N", 0.3333, 0.1667, 0.0687], ["N", 0.5, 0.5, 0.0687], ["N", 0.6667, 0.8333, 0.0687], ["N", 0.5, 0.0, 0.0687], ["N", 0.6667, 0.3333, 0.0687], ["N", 0.8333, 0.6667, 0.0687], ["N", 0.8333, 0.1667, 0.0687], ["Ga", 0.0, 0.5, 0.1103], ["Ga", 0.1667, 0.8333, 0.1103], ["Ga", 0.0, 0.0, 0.1103], ["Ga", 0.1667, 0.3333, 0.1103], ["Ga", 0.3333, 0.6667, 0.1103], ["Ga", 0.3333, 0.1667, 0.1103], ["Ga", 0.5, 0.5, 0.1103], ["Ga", 0.6667, 0.8333, 0.1103], ["Ga", 0.5, 0.0, 0.1103], ["Ga", 0.6667, 0.3333, 0.1103], ["Ga", 0.8333, 0.6667, 0.1103], ["Ga", 0.8333, 0.1667, 0.1103], ["N", 0.1667, 0.6667, 0.1239], ["N", 0.3333, 1.0, 0.1239], ["N", 0.1667, 0.1667, 0.1239], ["N", 0.3333, 0.5, 0.1239], ["N", 0.5, 0.8333, 0.1239], ["N", 0.5, 0.3333, 0.1239], ["N", 0.6667, 0.6667, 0.1239], ["N", 0.8333, 1.0, 0.1239], ["N", 0.6667, 0.1667, 0.1239], ["N", 0.8333, 0.5, 0.1239], ["N", 0.0, 0.8333, 0.1239], ["N", 1.0, 0.3333, 0.1239], ["Ga", 0.1667, 0.6667, 0.1655], ["Ga", 0.3333, 1.0, 0.1655], ["Ga", 0.1667, 0.1667, 0.1655], ["Ga", 0.3333, 0.5, 0.1655], ["Ga", 0.5, 0.8333, 0.1655], ["Ga", 0.5, 0.3333, 0.1655], ["Ga", 0.6667, 0.6667, 0.1655], ["Ga", 0.8333, 1.0, 0.1655], ["Ga", 0.6667, 0.1667, 0.1655], ["Ga", 0.8333, 0.5, 0.1655], ["Ga", 0.0, 0.8333, 0.1655], ["Ga", 1.0, 0.3333, 0.1655], ["N", 0.0, 0.5, 0.179], ["N", 0.1667, 0.8333, 0.179], ["N", 0.0, 0.0, 0.179], ["N", 0.1667, 0.3333, 0.179], ["N", 0.3333, 0.6667, 0.179], ["N", 0.3333, 0.1667, 0.179], ["N", 0.5, 0.5, 0.179], ["N", 0.6667, 0.8333, 0.179], ["N", 0.5, 0.0, 0.179], ["N", 0.6667, 0.3333, 0.179], ["N", 0.8333, 0.6667, 0.179], ["N", 0.8333, 0.1667, 0.179], ["Ga", 0.0, 0.5, 0.2206], ["Ga", 0.1667, 0.8333, 0.2206], ["Ga", 0.0, 0.0, 0.2206], ["Ga", 0.1667, 0.3333, 0.2206], ["Ga", 0.3333, 0.6667, 0.2206], ["Ga", 0.3333, 0.1667, 0.2206], ["Ga", 0.5, 0.5, 0.2206], ["Ga", 0.6667, 0.8333, 0.2206], ["Ga", 0.5, 0.0, 0.2206], ["Ga", 0.6667, 0.3333, 0.2206], ["Ga", 0.8333, 0.6667, 0.2206], ["Ga", 0.8333, 0.1667, 0.2206], ["N", 0.1667, 0.6667, 0.2342], ["N", 0.3333, 1.0, 0.2342], ["N", 0.1667, 0.1667, 0.2342], ["N", 0.3333, 0.5, 0.2342], ["N", 0.5, 0.8333, 0.2342], ["N", 0.5, 0.3333, 0.2342], ["N", 0.6667, 0.6667, 0.2342], ["N", 0.8333, 1.0, 0.2342], ["N", 0.6667, 0.1667, 0.2342], ["N", 0.8333, 0.5, 0.2342], ["N", 0.0, 0.8333, 0.2342], ["N", 1.0, 0.3333, 0.2342], ["H", 0.3333, 1.0, 0.2559], ["H", 0.1667, 0.1667, 0.2559], ["H", 0.3333, 0.5, 0.2559], ["H", 0.5, 0.8333, 0.2559], ["H", 0.6667, 0.6667, 0.2559], ["H", 0.6667, 0.1667, 0.2559], ["H", 0.8333, 0.5, 0.2559], ["H", 0.0, 0.8333, 0.2559], ["H", 1.0, 0.3333, 0.2559], ["B", 0.5561, 0.0409, 0.8962], ["O", 0.3354, 0.3046, 0.7993], ["B", 0.3158, 0.749, 0.7321], ["B", 0.6244, 0.0677, 0.9471], ["B", 0.8233, 0.8436, 0.6901], ["B", 0.8711, 0.1269, 0.9394], ["N", 0.948, 0.7324, 0.7235], ["O", 0.2838, 0.4909, 0.7249], ["B", 0.1916, 0.5165, 0.712], ["B", 0.6529, 0.8375, 0.6602], ["N", 0.4084, 0.9006, 0.7376], ["O", 0.5704, 0.4484, 0.8588], ["B", 0.4798, 0.2372, 0.7309], ["B", 0.9869, 0.4592, 0.9379], ["O", 0.0907, 0.9169, 0.7959], ["O", 0.6777, 0.341, 0.8324], ["N", 0.6328, 0.6385, 0.8921], ["N", 0.2935, 0.6627, 0.7575], ["N", 0.8664, 0.1761, 0.6394], ["B", 0.1996, 0.5506, 0.9604], ["N", 0.3329, 0.9534, 0.7874], ["B", 0.9437, 0.3014, 0.8442], ["B", 0.8078, 0.1173, 0.8799], ["N", 0.4527, 0.2715, 0.9256], ["B", 0.8985, 0.6702, 0.6947], ["B", 0.4392, 0.4351, 0.7879], ["O", 0.228, 0.7882, 0.6642], ["O", 0.9728, 0.4994, 0.8846], ["B", 0.709, 0.4254, 0.7069], ["B", 0.4725, 0.0074, 0.8008], ["B", 0.9793, 0.3785, 0.8924], ["B", 0.5276, 0.6785, 0.8922], ["N", 0.0595, 0.6623, 0.7604], ["B", 0.4025, 0.0674, 0.6461], ["O", 0.5139, 0.2277, 0.7596], ["N", 0.5373, 0.6705, 0.7469], ["N", 0.047, 0.4114, 0.7032], ["B", 0.5137, 0.372, 0.9481], ["N", 0.3478, 0.4749, 0.7741], ["B", 0.4122, 0.8196, 0.9582], ["B", 0.6598, 0.5341, 0.8782], ["B", 0.8705, 0.5039, 0.8996], ["B", 0.2837, 0.1445, 0.8439], ["N", 0.7087, 0.9105, 0.6336], ["B", 0.4442, 0.6544, 0.6483], ["N", 0.791, 0.9553, 0.6784], ["N", 0.5905, 0.129, 0.9223], ["O", 0.0051, 0.1789, 0.9492], ["B", 0.1583, 0.6909, 0.6849], ["B", 0.9544, 0.5751, 0.65], ["B", 0.3615, 0.3932, 0.642], ["O", 0.8375, 0.0728, 0.9113], ["N", 0.8715, 0.8639, 0.9081], ["N", 0.1567, 0.9838, 0.9734], ["O", 0.4139, 0.9428, 0.6349], ["B", 0.8344, 0.0064, 0.8361], ["B", 0.7732, 0.4843, 0.9491], ["B", 0.5549, 0.9793, 0.7302], ["B", 0.907, 0.3124, 0.6417], ["N", 0.2109, 0.0635, 0.9193], ["B", 0.9477, 0.4598, 0.6995], ["B", 0.985, 0.2595, 0.7015], ["O", 0.5712, 0.3477, 0.7145], ["B", 0.0616, 0.146, 0.8344], ["N", 0.7226, 0.0269, 0.8243], ["O", 0.1064, 0.2654, 0.7798], ["B", 0.5649, 0.3305, 0.8466], ["N", 0.2626, 0.0116, 0.8331], ["B", 0.7574, 0.2261, 0.7181], ["N", 0.5848, 0.5179, 0.7864], ["B", 0.2972, 0.6023, 0.8579], ["O", 0.6548, 0.4288, 0.6293], ["B", 0.5398, 0.322, 0.6408], ["N", 0.3478, 0.6903, 0.6359], ["B", 0.2209, 0.9553, 0.8052], ["B", 0.5874, 0.1581, 0.7601], ["B", 0.9972, 0.0107, 0.7483], ["N", 0.832, 0.5175, 0.7954], ["N", 0.0629, 0.5344, 0.9625], ["B", 0.8616, 0.9723, 0.8943], ["N", 0.0133, 0.2456, 0.8277], ["O", 0.0655, 0.2077, 0.6914], ["N", 0.0187, 0.9529, 0.636], ["B", 0.8273, 0.7297, 0.7351], ["N", 0.2295, 0.6671, 0.708], ["N", 0.76, 0.6592, 0.7603], ["O", 0.5515, 0.7886, 0.911], ["B", 0.7338, 0.5543, 0.7822], ["O", 0.2745, 0.0609, 0.6326], ["B", 0.974, 0.5743, 0.7836], ["O", 0.8026, 0.6039, 0.9622], ["N", 0.5036, 0.9551, 0.9621], ["B", 0.8095, 0.0296, 0.6488], ["N", 0.1905, 0.5477, 0.8424], ["B", 0.3216, 0.4064, 0.9482], ["N", 0.538, 0.7252, 0.6703], ["N", 0.9271, 0.9573, 0.7711], ["B", 0.2977, 0.2107, 0.9204], ["N", 0.6355, 0.9183, 0.7203], ["O", 0.4029, 0.0715, 0.6758], ["O", 0.7561, 0.5512, 0.6949], ["B", 0.6155, 0.6233, 0.7633], ["B", 0.1705, 0.6346, 0.7715], ["N", 0.8647, 0.4705, 0.9291], ["O", 0.4302, 0.9083, 0.8956], ["N", 0.4546, 0.4461, 0.9609], ["N", 0.7613, 0.7907, 0.7179], ["N", 0.8067, 0.3725, 0.7099], ["N", 0.0347, 0.381, 0.9205], ["N", 0.6293, 0.1333, 0.7323], ["O", 0.4291, 0.3271, 0.6531], ["N", 0.087, 0.5593, 0.7961], ["N", 0.4365, 0.2023, 0.8516], ["B", 0.1756, 0.0133, 0.9448], ["N", 0.4065, 0.67, 0.8774], ["B", 0.7586, 0.7498, 0.902], ["B", 0.0621, 0.7648, 0.7418], ["N", 0.0905, 0.0551, 0.726], ["B", 0.1072, 0.1161, 0.698], ["B", 0.1548, 0.036, 0.6489], ["B", 0.7574, 0.0151, 0.7035], ["B", 0.0759, 0.5093, 0.8236], ["B", 0.4509, 0.7984, 0.8942], ["N", 0.9453, 0.448, 0.637], ["B", 0.3173, 0.9243, 0.7573], ["B", 0.6308, 0.785, 0.7275], ["N", 0.8993, 0.7871, 0.6764], ["B", 0.989, 0.9565, 0.7975], ["N", 0.8383, 0.1657, 0.7074], ["N", 0.4898, 0.0077, 0.8318], ["N", 0.9462, 0.6831, 0.6346], ["B", 0.5586, 0.2333, 0.931], ["N", 0.6362, 0.3511, 0.9557], ["B", 0.2086, 0.0295, 0.7312], ["B", 0.3684, 0.5766, 0.7513], ["N", 0.6532, 0.0692, 0.8739], ["N", 0.1873, 0.0829, 0.6779], ["N", 0.249, 0.3107, 0.9258], ["N", 0.839, 0.0102, 0.8673], ["N", 0.2067, 0.4217, 0.9606], ["B", 0.621, 0.0316, 0.8436], ["O", 0.1902, 0.1892, 0.847], ["N", 0.3283, 0.6848, 0.963], ["B", 0.7332, 0.1017, 0.796], ["N", 0.3437, 0.1399, 0.7202], ["B", 0.9544, 0.8101, 0.6484], ["O", 0.779, 0.5387, 0.8871], ["B", 0.8106, 0.4223, 0.8201], ["B", 0.334, 0.806, 0.646], ["B", 0.2445, 0.3416, 0.784], ["O", 0.5229, 0.19, 0.6349], ["B", 0.1109, 0.3112, 0.9355], ["N", 0.8587, 0.1924, 0.7834], ["B", 0.4071, 0.0665, 0.8407], ["N", 0.9126, 0.2631, 0.874], ["N", 0.598, 0.0841, 0.7849], ["B", 0.3178, 0.1049, 0.69], ["N", 0.9968, 0.5994, 0.6825], ["N", 0.1875, 0.9035, 0.7433], ["B", 0.9869, 0.2349, 0.7956], ["N", 0.9586, 0.0057, 0.8238], ["N", 0.7641, 0.1174, 0.9577], ["O", 0.4513, 0.5356, 0.635], ["O", 0.2272, 0.325, 0.634], ["N", 0.9272, 0.4131, 0.8312]]}, "structure_after_r2scan": {"lattice_angstrom": [[9.567, 5.524, 0.0], [-9.567, 5.524, 0.0], [0.0, 0.0, 47.092]], "sites_fractional": [["Ga", 0.9973, 0.4922, 0.595], ["Ga", 0.1482, 0.8199, 0.5951], ["Ga", 0.0068, 0.9953, 0.5963], ["Ga", 0.1796, 0.3351, 0.5958], ["Ga", 0.3369, 0.6693, 0.5963], ["Ga", 0.3273, 0.1554, 0.5935], ["Ga", 0.5115, 0.5089, 0.5963], ["Ga", 0.6781, 0.8459, 0.5959], ["Ga", 0.4971, 0.9939, 0.595], ["Ga", 0.6604, 0.3353, 0.5962], ["Ga", 0.8438, 0.66, 0.598], ["Ga", 0.8393, 0.1653, 0.5956], ["N", 0.1644, 0.6617, 0.583], ["N", 0.3268, 0.9874, 0.5817], ["N", 0.1672, 0.1643, 0.5817], ["N", 0.3399, 0.5053, 0.5817], ["N", 0.5057, 0.8349, 0.5815], ["N", 0.491, 0.3286, 0.5818], ["N", 0.6784, 0.6738, 0.5845], ["N", 0.8462, 0.0063, 0.5812], ["N", 0.6676, 0.1662, 0.5842], ["N", 0.8327, 0.4934, 0.5815], ["N", 0.9944, 0.8282, 0.5797], ["N", 0.0082, 0.3321, 0.5827], ["Ga", 0.1667, 0.6664, 0.5409], ["Ga", 0.3321, 0.9977, 0.5403], ["Ga", 0.1659, 0.1661, 0.5405], ["Ga", 0.334, 0.5008, 0.5408], ["Ga", 0.5008, 0.8333, 0.5405], ["Ga", 0.4985, 0.3331, 0.5405], ["Ga", 0.6692, 0.6682, 0.5417], ["Ga", 0.8357, 0.001, 0.5404], ["Ga", 0.667, 0.1669, 0.5413], ["Ga", 0.8333, 0.5001, 0.5405], ["Ga", 0.999, 0.833, 0.5397], ["Ga", 0.0016, 0.3332, 0.5409], ["N", 0.0, 0.5, 0.5271], ["N", 0.1667, 0.8333, 0.5271], ["N", 0.0, 0.0, 0.5271], ["N", 0.1667, 0.3333, 0.5271], ["N", 0.3333, 0.6667, 0.5271], ["N", 0.3333, 0.1667, 0.5271], ["N", 0.5, 0.5, 0.5271], ["N", 0.6667, 0.8333, 0.5271], ["N", 0.5, 0.0, 0.5271], ["N", 0.6667, 0.3333, 0.5271], ["N", 0.8333, 0.6667, 0.5271], ["N", 0.8333, 0.1667, 0.5271], ["Ga", 0.0, 0.5, 0.4855], ["Ga", 0.1667, 0.8333, 0.4855], ["Ga", 0.0, 0.0, 0.4855], ["Ga", 0.1667, 0.3333, 0.4855], ["Ga", 0.3333, 0.6667, 0.4855], ["Ga", 0.3333, 0.1667, 0.4855], ["Ga", 0.5, 0.5, 0.4855], ["Ga", 0.6667, 0.8333, 0.4855], ["Ga", 0.5, 0.0, 0.4855], ["Ga", 0.6667, 0.3333, 0.4855], ["Ga", 0.8333, 0.6667, 0.4855], ["Ga", 0.8333, 0.1667, 0.4855], ["N", 0.1667, 0.6667, 0.4719], ["N", 0.3333, 1.0, 0.4719], ["N", 0.1667, 0.1667, 0.4719], ["N", 0.3333, 0.5, 0.4719], ["N", 0.5, 0.8333, 0.4719], ["N", 0.5, 0.3333, 0.4719], ["N", 0.6667, 0.6667, 0.4719], ["N", 0.8333, 1.0, 0.4719], ["N", 0.6667, 0.1667, 0.4719], ["N", 0.8333, 0.5, 0.4719], ["N", 0.0, 0.8333, 0.4719], ["N", 1.0, 0.3333, 0.4719], ["Ga", 0.1667, 0.6667, 0.4304], ["Ga", 0.3333, 1.0, 0.4304], ["Ga", 0.1667, 0.1667, 0.4304], ["Ga", 0.3333, 0.5, 0.4304], ["Ga", 0.5, 0.8333, 0.4304], ["Ga", 0.5, 0.3333, 0.4304], ["Ga", 0.6667, 0.6667, 0.4304], ["Ga", 0.8333, 1.0, 0.4304], ["Ga", 0.6667, 0.1667, 0.4304], ["Ga", 0.8333, 0.5, 0.4304], ["Ga", 0.0, 0.8333, 0.4304], ["Ga", 1.0, 0.3333, 0.4304], ["N", 0.0, 0.5, 0.4168], ["N", 0.1667, 0.8333, 0.4168], ["N", 0.0, 0.0, 0.4168], ["N", 0.1667, 0.3333, 0.4168], ["N", 0.3333, 0.6667, 0.4168], ["N", 0.3333, 0.1667, 0.4168], ["N", 0.5, 0.5, 0.4168], ["N", 0.6667, 0.8333, 0.4168], ["N", 0.5, 0.0, 0.4168], ["N", 0.6667, 0.3333, 0.4168], ["N", 0.8333, 0.6667, 0.4168], ["N", 0.8333, 0.1667, 0.4168], ["Ga", 0.0, 0.5, 0.3752], ["Ga", 0.1667, 0.8333, 0.3752], ["Ga", 0.0, 0.0, 0.3752], ["Ga", 0.1667, 0.3333, 0.3752], ["Ga", 0.3333, 0.6667, 0.3752], ["Ga", 0.3333, 0.1667, 0.3752], ["Ga", 0.5, 0.5, 0.3752], ["Ga", 0.6667, 0.8333, 0.3752], ["Ga", 0.5, 0.0, 0.3752], ["Ga", 0.6667, 0.3333, 0.3752], ["Ga", 0.8333, 0.6667, 0.3752], ["Ga", 0.8333, 0.1667, 0.3752], ["N", 0.1667, 0.6667, 0.3616], ["N", 0.3333, 1.0, 0.3616], ["N", 0.1667, 0.1667, 0.3616], ["N", 0.3333, 0.5, 0.3616], ["N", 0.5, 0.8333, 0.3616], ["N", 0.5, 0.3333, 0.3616], ["N", 0.6667, 0.6667, 0.3616], ["N", 0.8333, 1.0, 0.3616], ["N", 0.6667, 0.1667, 0.3616], ["N", 0.8333, 0.5, 0.3616], ["N", 0.0, 0.8333, 0.3616], ["N", 1.0, 0.3333, 0.3616], ["H", 0.3333, 1.0, 0.3399], ["H", 0.1667, 0.1667, 0.3399], ["H", 0.3333, 0.5, 0.3399], ["H", 0.5, 0.8333, 0.3399], ["H", 0.6667, 0.6667, 0.3399], ["H", 0.6667, 0.1667, 0.3399], ["H", 0.8333, 0.5, 0.3399], ["H", 0.0, 0.8333, 0.3399], ["H", 1.0, 0.3333, 0.3399], ["Ga", 0.0032, 0.5097, 0.0002], ["Ga", 0.163, 0.8449, 0.9994], ["Ga", 0.0144, 0.0015, 0.9978], ["Ga", 0.1652, 0.3459, 0.9989], ["Ga", 0.3366, 0.6758, 0.0045], ["Ga", 0.3178, 0.1539, 0.0005], ["Ga", 0.4907, 0.4968, 0.9997], ["Ga", 0.6705, 0.8347, 0.0046], ["Ga", 0.5028, 0.0013, 0.0018], ["Ga", 0.659, 0.3334, 0.9985], ["Ga", 0.8276, 0.6602, 0.0], ["Ga", 0.8292, 0.1674, 0.9965], ["N", 0.1684, 0.6788, 0.0148], ["N", 0.3366, 0.9997, 0.0146], ["N", 0.165, 0.1777, 0.0132], ["N", 0.3326, 0.5061, 0.0152], ["N", 0.5066, 0.8382, 0.0158], ["N", 0.4908, 0.327, 0.0128], ["N", 0.6616, 0.6626, 0.0131], ["N", 0.8414, 0.0035, 0.0108], ["N", 0.6662, 0.1706, 0.0128], ["N", 0.8291, 0.495, 0.0134], ["N", 0.9902, 0.8271, 0.0142], ["N", 0.9944, 0.334, 0.0123], ["Ga", 0.1658, 0.6685, 0.0557], ["Ga", 0.3335, 0.9996, 0.0558], ["Ga", 0.1665, 0.1689, 0.0549], ["Ga", 0.3331, 0.4997, 0.0559], ["Ga", 0.5003, 0.834, 0.0569], ["Ga", 0.4989, 0.3318, 0.0547], ["Ga", 0.6661, 0.6649, 0.0554], ["Ga", 0.8367, 0.0026, 0.0545], ["Ga", 0.6674, 0.1683, 0.0547], ["Ga", 0.8329, 0.4987, 0.0549], ["Ga", 0.9986, 0.8322, 0.0553], ["Ga", 0.9992, 0.3331, 0.0542], ["N", 0.0, 0.5, 0.0687], ["N", 0.1667, 0.8333, 0.0687], ["N", 0.0, 0.0, 0.0687], ["N", 0.1667, 0.3333, 0.0687], ["N", 0.3333, 0.6667, 0.0687], ["N", 0.3333, 0.1667, 0.0687], ["N", 0.5, 0.5, 0.0687], ["N", 0.6667, 0.8333, 0.0687], ["N", 0.5, 0.0, 0.0687], ["N", 0.6667, 0.3333, 0.0687], ["N", 0.8333, 0.6667, 0.0687], ["N", 0.8333, 0.1667, 0.0687], ["Ga", 0.0, 0.5, 0.1103], ["Ga", 0.1667, 0.8333, 0.1103], ["Ga", 0.0, 0.0, 0.1103], ["Ga", 0.1667, 0.3333, 0.1103], ["Ga", 0.3333, 0.6667, 0.1103], ["Ga", 0.3333, 0.1667, 0.1103], ["Ga", 0.5, 0.5, 0.1103], ["Ga", 0.6667, 0.8333, 0.1103], ["Ga", 0.5, 0.0, 0.1103], ["Ga", 0.6667, 0.3333, 0.1103], ["Ga", 0.8333, 0.6667, 0.1103], ["Ga", 0.8333, 0.1667, 0.1103], ["N", 0.1667, 0.6667, 0.1239], ["N", 0.3333, 1.0, 0.1239], ["N", 0.1667, 0.1667, 0.1239], ["N", 0.3333, 0.5, 0.1239], ["N", 0.5, 0.8333, 0.1239], ["N", 0.5, 0.3333, 0.1239], ["N", 0.6667, 0.6667, 0.1239], ["N", 0.8333, 1.0, 0.1239], ["N", 0.6667, 0.1667, 0.1239], ["N", 0.8333, 0.5, 0.1239], ["N", 0.0, 0.8333, 0.1239], ["N", 1.0, 0.3333, 0.1239], ["Ga", 0.1667, 0.6667, 0.1655], ["Ga", 0.3333, 1.0, 0.1655], ["Ga", 0.1667, 0.1667, 0.1655], ["Ga", 0.3333, 0.5, 0.1655], ["Ga", 0.5, 0.8333, 0.1655], ["Ga", 0.5, 0.3333, 0.1655], ["Ga", 0.6667, 0.6667, 0.1655], ["Ga", 0.8333, 1.0, 0.1655], ["Ga", 0.6667, 0.1667, 0.1655], ["Ga", 0.8333, 0.5, 0.1655], ["Ga", 0.0, 0.8333, 0.1655], ["Ga", 1.0, 0.3333, 0.1655], ["N", 0.0, 0.5, 0.179], ["N", 0.1667, 0.8333, 0.179], ["N", 0.0, 0.0, 0.179], ["N", 0.1667, 0.3333, 0.179], ["N", 0.3333, 0.6667, 0.179], ["N", 0.3333, 0.1667, 0.179], ["N", 0.5, 0.5, 0.179], ["N", 0.6667, 0.8333, 0.179], ["N", 0.5, 0.0, 0.179], ["N", 0.6667, 0.3333, 0.179], ["N", 0.8333, 0.6667, 0.179], ["N", 0.8333, 0.1667, 0.179], ["Ga", 0.0, 0.5, 0.2206], ["Ga", 0.1667, 0.8333, 0.2206], ["Ga", 0.0, 0.0, 0.2206], ["Ga", 0.1667, 0.3333, 0.2206], ["Ga", 0.3333, 0.6667, 0.2206], ["Ga", 0.3333, 0.1667, 0.2206], ["Ga", 0.5, 0.5, 0.2206], ["Ga", 0.6667, 0.8333, 0.2206], ["Ga", 0.5, 0.0, 0.2206], ["Ga", 0.6667, 0.3333, 0.2206], ["Ga", 0.8333, 0.6667, 0.2206], ["Ga", 0.8333, 0.1667, 0.2206], ["N", 0.1667, 0.6667, 0.2342], ["N", 0.3333, 1.0, 0.2342], ["N", 0.1667, 0.1667, 0.2342], ["N", 0.3333, 0.5, 0.2342], ["N", 0.5, 0.8333, 0.2342], ["N", 0.5, 0.3333, 0.2342], ["N", 0.6667, 0.6667, 0.2342], ["N", 0.8333, 1.0, 0.2342], ["N", 0.6667, 0.1667, 0.2342], ["N", 0.8333, 0.5, 0.2342], ["N", 0.0, 0.8333, 0.2342], ["N", 1.0, 0.3333, 0.2342], ["H", 0.3333, 1.0, 0.2559], ["H", 0.1667, 0.1667, 0.2559], ["H", 0.3333, 0.5, 0.2559], ["H", 0.5, 0.8333, 0.2559], ["H", 0.6667, 0.6667, 0.2559], ["H", 0.6667, 0.1667, 0.2559], ["H", 0.8333, 0.5, 0.2559], ["H", 0.0, 0.8333, 0.2559], ["H", 1.0, 0.3333, 0.2559], ["B", 0.5641, 0.0605, 0.8948], ["O", 0.3513, 0.317, 0.7976], ["B", 0.3355, 0.7638, 0.7312], ["B", 0.6343, 0.0839, 0.9463], ["B", 0.8395, 0.8546, 0.6889], ["B", 0.8808, 0.1495, 0.9384], ["N", 0.9617, 0.7409, 0.7215], ["O", 0.302, 0.5044, 0.7231], ["B", 0.2095, 0.531, 0.7108], ["B", 0.667, 0.8485, 0.6599], ["N", 0.4267, 0.9156, 0.7365], ["O", 0.5824, 0.4733, 0.8587], ["B", 0.4988, 0.2552, 0.7302], ["B", 0.9916, 0.4737, 0.9376], ["O", 0.1187, 0.9665, 0.792], ["O", 0.6907, 0.3677, 0.8322], ["N", 0.6379, 0.6626, 0.8923], ["N", 0.3092, 0.677, 0.7562], ["N", 0.8741, 0.1835, 0.6384], ["B", 0.2038, 0.5635, 0.9598], ["N", 0.3508, 0.979, 0.7856], ["B", 0.9575, 0.3234, 0.8437], ["B", 0.8187, 0.1374, 0.8791], ["N", 0.4616, 0.2889, 0.9246], ["B", 0.9133, 0.6812, 0.6929], ["B", 0.4541, 0.4492, 0.7867], ["O", 0.2505, 0.8177, 0.6651], ["O", 0.9725, 0.5152, 0.8843], ["B", 0.7263, 0.4372, 0.7051], ["B", 0.4877, 0.0298, 0.7996], ["B", 0.985, 0.3976, 0.8917], ["B", 0.5332, 0.7033, 0.8925], ["N", 0.0732, 0.6744, 0.7589], ["B", 0.4324, 0.1003, 0.6467], ["O", 0.5404, 0.2528, 0.7583], ["N", 0.5523, 0.6839, 0.7453], ["N", 0.0653, 0.4246, 0.7012], ["B", 0.5191, 0.3851, 0.9478], ["N", 0.3619, 0.4884, 0.7728], ["B", 0.4226, 0.8314, 0.9567], ["B", 0.6652, 0.5569, 0.879], ["B", 0.8726, 0.5199, 0.8999], ["B", 0.2996, 0.1683, 0.8435], ["N", 0.7225, 0.9173, 0.6328], ["B", 0.4502, 0.6707, 0.6485], ["N", 0.8063, 0.9673, 0.6773], ["N", 0.5983, 0.1453, 0.9219], ["O", 0.0144, 0.1968, 0.9482], ["B", 0.179, 0.71, 0.6846], ["B", 0.9794, 0.5886, 0.6494], ["B", 0.3627, 0.4043, 0.643], ["O", 0.8451, 0.0953, 0.9107], ["N", 0.8745, 0.8858, 0.9097], ["N", 0.1598, 0.9914, 0.9721], ["O", 0.4401, 0.9716, 0.6355], ["B", 0.848, 0.0265, 0.8357], ["B", 0.7785, 0.4965, 0.9493], ["B", 0.5735, 0.9931, 0.73], ["B", 0.919, 0.3206, 0.6425], ["N", 0.2175, 0.0853, 0.919], ["B", 0.9668, 0.4733, 0.6984], ["B", 0.0019, 0.2722, 0.6999], ["O", 0.588, 0.3598, 0.712], ["B", 0.078, 0.1697, 0.8344], ["N", 0.7363, 0.0472, 0.8238], ["O", 0.1208, 0.2794, 0.7795], ["B", 0.5785, 0.3546, 0.8469], ["N", 0.2801, 0.0389, 0.8313], ["B", 0.7755, 0.2402, 0.7172], ["N", 0.6, 0.5336, 0.7852], ["B", 0.3075, 0.6267, 0.8569], ["O", 0.6486, 0.4645, 0.6258], ["B", 0.5525, 0.3559, 0.6416], ["N", 0.3589, 0.7133, 0.6357], ["B", 0.2413, 0.9894, 0.803], ["B", 0.6081, 0.1778, 0.759], ["B", 0.0078, 0.0265, 0.7474], ["N", 0.8457, 0.5311, 0.7937], ["N", 0.0672, 0.548, 0.9625], ["B", 0.8705, 0.9935, 0.8943], ["N", 0.0316, 0.2709, 0.8275], ["O", 0.0804, 0.2181, 0.6895], ["N", 0.0496, 0.966, 0.6342], ["B", 0.8409, 0.7386, 0.7333], ["N", 0.2486, 0.6818, 0.7067], ["N", 0.7753, 0.6715, 0.7586], ["O", 0.553, 0.8123, 0.9115], ["B", 0.7479, 0.5689, 0.781], ["O", 0.3052, 0.0928, 0.6328], ["B", 0.986, 0.5828, 0.7816], ["O", 0.8068, 0.6164, 0.9621], ["N", 0.5144, 0.967, 0.9611], ["B", 0.8206, 0.0377, 0.6483], ["N", 0.2011, 0.5714, 0.8414], ["B", 0.3285, 0.4222, 0.9474], ["N", 0.5493, 0.7389, 0.6692], ["N", 0.9323, 0.9757, 0.7697], ["B", 0.3069, 0.2317, 0.9192], ["N", 0.6533, 0.9319, 0.7191], ["O", 0.431, 0.1033, 0.6758], ["O", 0.7737, 0.5603, 0.6912], ["B", 0.6308, 0.6373, 0.7619], ["B", 0.1837, 0.6448, 0.7698], ["N", 0.8685, 0.4823, 0.9293], ["O", 0.4351, 0.9318, 0.8938], ["N", 0.4605, 0.4596, 0.9604], ["N", 0.7757, 0.8, 0.7159], ["N", 0.8257, 0.3872, 0.7087], ["N", 0.0436, 0.4013, 0.9198], ["N", 0.6492, 0.148, 0.7317], ["O", 0.4392, 0.3487, 0.6549], ["N", 0.0978, 0.5629, 0.7935], ["N", 0.4517, 0.2246, 0.8521], ["B", 0.1811, 0.0272, 0.9436], ["N", 0.4154, 0.695, 0.8768], ["B", 0.7631, 0.7711, 0.9032], ["B", 0.0771, 0.7772, 0.7405], ["N", 0.1052, 0.0693, 0.7256], ["B", 0.1229, 0.1289, 0.6977], ["B", 0.1798, 0.0564, 0.6489], ["B", 0.7736, 0.0282, 0.7027], ["B", 0.087, 0.5263, 0.8221], ["B", 0.4565, 0.8224, 0.8932], ["N", 0.9549, 0.4555, 0.6367], ["B", 0.3343, 0.9416, 0.7559], ["B", 0.6473, 0.798, 0.7264], ["N", 0.9147, 0.7978, 0.674], ["B", 0.0047, 0.9882, 0.7957], ["N", 0.8547, 0.1792, 0.7055], ["N", 0.5056, 0.0335, 0.8305], ["N", 0.9804, 0.7017, 0.6321], ["B", 0.5654, 0.248, 0.9305], ["N", 0.6407, 0.3626, 0.9559], ["B", 0.223, 0.0433, 0.7312], ["B", 0.3843, 0.5909, 0.7504], ["N", 0.6635, 0.0878, 0.8733], ["N", 0.2055, 0.0961, 0.6779], ["N", 0.2585, 0.3321, 0.9242], ["N", 0.8514, 0.0291, 0.8668], ["N", 0.2127, 0.4355, 0.9604], ["B", 0.6337, 0.0525, 0.8427], ["O", 0.2057, 0.2124, 0.8472], ["N", 0.3331, 0.698, 0.9624], ["B", 0.7464, 0.1198, 0.7958], ["N", 0.36, 0.1567, 0.7205], ["B", 0.9792, 0.8251, 0.6473], ["O", 0.7814, 0.5604, 0.8898], ["B", 0.8228, 0.4423, 0.8195], ["B", 0.3534, 0.8329, 0.6468], ["B", 0.2604, 0.3559, 0.7831], ["O", 0.5547, 0.231, 0.6358], ["B", 0.119, 0.3297, 0.9345], ["N", 0.8754, 0.2165, 0.7844], ["B", 0.4227, 0.0914, 0.8398], ["N", 0.9235, 0.283, 0.8732], ["N", 0.6149, 0.103, 0.7838], ["B", 0.3379, 0.1251, 0.6906], ["N", 0.0187, 0.6136, 0.6807], ["N", 0.2033, 0.9146, 0.7412], ["B", 0.0062, 0.257, 0.7957], ["N", 0.9739, 0.0304, 0.8229], ["N", 0.7741, 0.1391, 0.9572], ["O", 0.4437, 0.5451, 0.6349], ["O", 0.231, 0.326, 0.6336], ["N", 0.9393, 0.433, 0.8305]]}, "definitions": "The barrier for holes is the channel's valence edge less the insulator's, and that for electrons is the insulator's conduction edge less the channel's. By our own rule, the glass's valence edge passes over one filled level for every 20 anions, which in oxides usually puts it 0.2 to 0.7 eV under the highest, and with nitrogen can put it further. Its conduction edge passes over up to as many empty levels that are spread over fewer than ten atoms.", "notes_on_the_results": {"why_null": "Most of this design's stacks have no gap, so charge can cross their interfaces and pin the line-up. The mean barriers are left null, as are those of each stack with no gap."}, "run_times": ["r²SCAN and HSE06 on the channel's crystal (4 atoms): 11 s on 16 vCPUs (Intel Xeon).", "melt, quench and vibrations of the glass with PET-MAD, 6 runs (150 atoms): 3,141 to 7,347 s each on 4 vCPUs (AMD EPYC).", "r²SCAN relaxation of the glass in the DFT code, 6 runs (150 atoms): 185 to 853 s each on 16 vCPUs (AMD EPYC, Intel Xeon).", "levels of the glass in the DFT code, once with HSE06 and twice with dielectric-dependent PBE0, 6 runs (150 atoms): 237 to 1,122 s each on 16 vCPUs (AMD EPYC, Intel Xeon).", "melt and quench of the insulator on the channel with PET-MAD, 10 runs (333 atoms): 747 to 1,973 s each on 16 vCPUs (AMD EPYC, Intel Xeon).", "r²SCAN relaxation of the stack in the DFT code, 10 runs (423 atoms): 616 to 1,355 s each on 16 vCPUs (Intel Xeon)."]}